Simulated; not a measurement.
{"formula": "GaP", "space_group": "F-43m", "property": "point defect", "of": {"defect": "Si on P's site"}, "method": {"name": "HSE06 supercell at one k-point, with the atoms relaxed from where r²SCAN left them after a search in PBEsol, and corrected for its size, with r²SCAN's changes of energy in a larger supercell of 128 atoms", "program": "VASP 6.6.1, with our DFT code for the band gap and the permittivities, and pydefect 0.10.1 for the correction", "known_error": "Only two deep acceptors' levels were checked, which were 0.06 and 0.13 eV deeper than measured; those tests had no larger supercell and no relaxation in the hybrid."}, "notes": ["Charges from +1 to −1 were calculated, in a supercell of 54 atoms whose images lie 11.6 Å apart. There, at one mean-value k-point, away from Γ, VASP relaxed seven defect structures with PBEsol, and then, with r²SCAN, the best at each charge that the defect held. A relaxation stops, often at its first step in the second functional, once it is predicted to gain under 4 meV more in the first or 8 meV in the second, and that gain is counted. One that runs out of steps may have up to 50 meV left. The size correction (after Kumagai and Oba) uses a static permittivity of 11.4.", "Only the nearest neighbours are listed, so longer bonds may be left out.", "The remaining notes are on the crystal's structure and ground state.", "The gap in r²SCAN is typically 20 to 30% too narrow, by our tests."], "caution": "Some of these results are doubtful; see the notes after them.", "structure": {"cell": {"a": 5.452}, "sites": [["Ga", "4a", 0, 0, 0], ["P", "4c", 0.25, 0.25, 0.25]], "relaxed_in": "r²SCAN", "starting_structure": "a measured one from the Crystallography Open Database"}, "values": {"host_band_gap_eV": 2.27, "stable_charges": [0, -1], "further_charges_may_be_stable": true, "transition_levels": [{"charges": "0/-1", "above_valence_band_eV": null, "below_conduction_band_eV": null}]}, "ground_state": {"method": "r²SCAN", "program": "our DFT code", "energy_above_hull_meV_per_atom": 0, "magnetic_order": "none"}, "notes_on_the_results": {"notes": ["VASP then relaxed the perfect cell and three of the defect's structures in HSE06, on the same lattice. The perfect cell's atoms hardly moved. The valence-band top is the perfect cell's highest level, moved by r²SCAN's step from its k-point to the true top, and the gap of 2.3 eV is HSE06's by our DFT code.", "A carrier is widely spread in the hybrid. In so small a cell its exchange with itself and the size correction then make its level too deep, so that isn't settled. In our tests such acceptors came out 0.15 to 0.35 eV deeper than measured.", "A charge of +1 isn't counted, since its last carriers are probably the band's own, which only so small a cell holds near the defect.", "With r²SCAN, VASP also relaxed the states that are stable or nearly so in a larger supercell, of 128 atoms whose images lie 15.4 Å apart, and corrected them likewise. That changed their energies by +0.09 eV at +1, +0.08 eV at 0 and −0.02 eV at −1. HSE06 wasn't run in that cell, and its energies at those charges are given the same changes.", "As the Fermi level rises through the gap, the defect's charge seems to go from +1 to 0, then −1. (+1/0) isn't settled, and came out 0.09 eV above the valence-band top and 2.17 eV below the conduction-band bottom. (0/−1) isn't settled, and came out 0.40 eV above the valence-band top and 1.86 eV below the conduction-band bottom.", "Counting from the valence-band top, the study from r²SCAN's energies, in the same gap, has (0/−1) at 0.21 eV.", "At a charge of −1, it has 4 Ga at 2.34 Å, where P had 4 Ga at 2.36 Å. At a charge of 0, with one unpaired electron and 60% of the atoms' spin on one Si, two P and two Ga, it has 4 Ga at 2.35 to 2.42 Å, where P had 4 Ga at 2.36 Å. At a charge of +1, it has 4 Ga at 2.34 to 2.46 Å, where P had 4 Ga at 2.36 Å.", "The defect's own relaxation in HSE06 gained 0.03 eV at +1, 0.02 eV at 0 and 0.00 eV at −1. At a charge of +1 a carrier has a wide orbital, which in so small a cell gains up to 0.12 eV too much by exchange with itself, so it may be bound that much less.", "The following capture's numbers are only for information, and aren't settled, since its level isn't. At a charge of 0 the defect can capture an electron from the conduction-band bottom, which frees 1.86 eV. The atoms then move, by 1.3 amu^½ Å in mass-weighted distance, and give 0.20 eV to phonons, so the emission peaks at 1.67 eV. Of that relaxation, 0.05 eV is the correction for the cell's size, mostly for the ions' polarisation beyond it. The motion and its forces are only those within the cell. By the forces that set off that motion, the phonons' mean energy is 37 meV, and so the Huang–Rhys factor is 5.3. That makes the band 0.20 eV wide at half its height in the cold, and 0.26 eV at 300 K. The two states' parabolas cross 3.5 eV up, which is the classical barrier to capture without light. Any error in HSE06's gap passes into these energies."]}, "run_times": {"this_property": ["Our DFT code, r²SCAN single point (2 atoms, 6×6×6 k-mesh): 5 s on 4 vCPUs (Intel Xeon).", "Our DFT code, HSE06 single point with band energies (2 atoms, 6×6×6 k-mesh, bands at 2 k-points): 8 s on 16 vCPUs (AMD EPYC).", "Our DFT code, r²SCAN single point with band energies (2 atoms, 432 k-points, bands at 4 k-points): 2 s on 4 vCPUs (AMD EPYC 9R45).", "Our DFT code, r²SCAN DFPT Γ-point phonons, permittivity and Born charges with their ground state (2 atoms, 7×7×7 k-mesh, 12×12×12 k-mesh for the density and further k-points of its own for the field's response): 9 s on 4 vCPUs (Intel Xeon 6975P-C).", "pydefect, finite-size charge corrections, 18 runs: 1 to 3 s each on 4 vCPUs (AMD EPYC), summing to 36 s.", "Its runs, timed or not, include those on the perfect crystal, and the semilocal search for the defect's structures."]}}